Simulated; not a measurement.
{"material": "amorphous Hf₄₈Zr₃₁Ta₁₁Al₁₀ oxide", "family": "amorphous high-κ oxides", "design": {"base": "Hf", "second": "Ta", "second_percent": 11, "third": "Al", "third_percent": 10, "fourth": "Zr", "fourth_percent": 31, "nitrogen": 0}, "nominal_atomic_percent": {"Al": 3.33, "Hf": 15.97, "O": 66.72, "Ta": 3.66, "Zr": 10.32}, "method": "One cell of this glass, which learned potentials quenched from the melt and DFT then relaxed. One cell's values scatter about the glass's. Springs kept the hot anions from pairing. So fast a quench leaves more disorder than a real glass has, and the composition may really crystallise or unmix. VASP then calculated the cells in r²SCAN+rVV10 at one k-point, without spin. A cell counts as relaxed if no force is over 0.15 eV/Å. A learned potential proposes how the ions follow a strain or a field, and directions in which it slides are pinned. That can leave one cell's modulus a fifth too high. The moduli are Voigt's averages, an upper bound. Neighbours are counted within 1.32 times the cation's usual distance to its three nearest anions, and their means are over the cations. The mean bond length averages each kind of bond's median. The formation energy is from the elements' crystals and molecules, whose runs had their own cutoff and k-meshes, with no correction. The electrons' responses are plain r²SCAN's. The spectrum is of independent electrons on a finer mesh, with the empty bands raised by HSE06's shift. Tauc's line is fitted where α is 30,000 to 200,000 per cm, and no gap is given where it ends well below the cells' lowest transitions. The index is at 633 nm, from ε∞ in a finite field, with that spectrum's dispersion.", "check_against_measurements": {"summary": "Against measurements on dense films and bulk glasses of oxides and oxynitrides, this method's mean error, and its root-mean-square error in a change, were: density 1% low and 5% (45 cases); Young's modulus 18% low and 21% (29 cases); index 1% high and 3% (34 cases); dielectric constant κ 3% low and 37% (76 cases); Tauc gap 13% low and 23% (31 cases, and 1 with no value). Over amorphous materials of all sorts, they were 1% high and 2% for 50 bond lengths, and 1% high and 13% for 53 coordination numbers. No formation energy or thermal conductivity was compared.", "properties": {"density": {"bar": "met", "least_change_taken_as_resolved": "12%"}, "Young's modulus": {"bar": "missed, with an error in a change of 21% (23% among films), against a bar of 11% and 64% for predicting no change", "least_change_taken_as_resolved": "26%"}, "refractive index": {"bar": "missed, with an error in a change of 4.1% among films, against a bar of 3.5% and 19% for predicting no change", "least_change_taken_as_resolved": "7%"}, "dielectric constant κ": {"bar": "missed, with an error in a change of 37% (45% among films), against a bar of 15% and 90% for predicting no change", "least_change_taken_as_resolved": "57%"}, "Tauc gap": {"bar": "missed, with an error in a change of 23%, against a bar of 9% and 39% for predicting no change", "least_change_taken_as_resolved": "26%"}, "mean bond length": {"bar": "missed, with an error in a change of 2.7% among films, against a bar of 2% and 22% for predicting no change", "least_change_taken_as_resolved": "4%"}, "mean coordination number": {"bar": "missed, with an error in a change of 13% (15% among films), against a bar of 10% and 69% for predicting no change", "least_change_taken_as_resolved": "17%"}}}, "known_limit": "In the comparison with measurements, five of nine films with much La or Zr had a calculated κ of 1.6 to 1.8 times the measured one, though two of LaLuO₃ had a third too little. So a rise in κ that comes from adding either may not be real.", "atoms_in_the_cell": {"Al": 4, "Hf": 16, "O": 68, "Ta": 4, "Zr": 10}, "density_g_per_cm3": 7.761, "youngs_modulus_gpa": 125.288, "mean_coordination": 6.324, "mean_bond_length_angstrom": 2.087, "formation_energy_ev_per_atom": -3.576, "bulk_modulus_gpa": 119.423, "shear_modulus_gpa": 47.273, "failures": [], "structure_from_the_learned_potential": {"cubic_cell_side_angstrom": 10.696, "positions_angstrom": {"Al": [[3.637, 9.749, 0.506], [5.777, 6.651, 0.942], [8.576, 9.871, 3.884], [8.662, 3.166, 2.284]], "Hf": [[0.726, 4.132, 0.864], [0.766, 8.789, 9.654], [6.276, 10.045, 5.875], [4.893, 2.363, 7.133], [5.727, 4.39, 3.772], [0.881, 9.021, 5.494], [3.492, 4.914, 9.766], [0.743, 1.217, 3.311], [9.919, 8.617, 1.804], [1.842, 1.703, 9.566], [4.168, 8.074, 8.758], [6.448, 7.673, 3.787], [5.921, 5.401, 6.893], [9.975, 6.583, 4.465], [2.351, 4.041, 4.457], [3.651, 10.22, 3.95]], "O": [[4.847, 4.169, 8.242], [10.666, 7.574, 8.223], [2.641, 8.636, 6.612], [5.868, 3.634, 5.794], [1.061, 6.961, 5.603], [8.935, 2.609, 6.572], [2.768, 9.187, 9.678], [0.243, 10.409, 6.803], [8.594, 4.999, 4.587], [3.26, 2.737, 5.861], [8.829, 1.464, 8.919], [9.593, 4.448, 1.549], [2.571, 6.678, 8.915], [7.764, 5.91, 7.112], [2.535, 3.212, 0.099], [7.084, 8.166, 5.835], [8.545, 10.232, 2.076], [10.365, 4.651, 6.923], [1.869, 0.098, 4.902], [1.117, 8.396, 0.959], [6.958, 5.344, 0.521], [4.873, 6.65, 10.078], [5.215, 9.715, 10.273], [9.514, 2.415, 3.644], [0.555, 2.049, 7.804], [8.245, 0.055, 5.391], [2.745, 5.268, 6.114], [9.71, 9.261, 10.582], [8.04, 7.155, 9.34], [5.606, 6.098, 2.63], [2.747, 1.135, 2.956], [6.444, 8.172, 1.627], [0.062, 2.604, 10.306], [4.639, 6.917, 7.177], [10.424, 9.933, 3.815], [5.364, 9.498, 7.77], [6.695, 9.841, 3.706], [5.588, 6.067, 4.997], [10.371, 5.136, 9.722], [8.304, 2.152, 0.904], [3.235, 1.387, 8.066], [4.449, 10.17, 2.112], [9.194, 6.97, 1.075], [6.497, 1.017, 7.14], [1.383, 3.223, 2.545], [3.623, 8.008, 1.311], [4.04, 3.513, 3.306], [0.411, 4.835, 4.398], [5.66, 1.576, 1.283], [0.84, 2.517, 5.113], [1.989, 4.217, 8.602], [7.973, 9.77, 7.933], [2.382, 8.528, 3.832], [0.207, 0.698, 1.54], [8.014, 4.009, 9.438], [0.344, 7.163, 2.921], [8.555, 7.961, 3.515], [0.615, 0.095, 9.543], [7.503, 10.601, 10.48], [2.09, 5.686, 0.867], [4.771, 3.958, 0.489], [7.007, 3.561, 2.597], [4.659, 0.504, 5.38], [3.018, 0.74, 0.265], [5.763, 1.827, 9.294], [4.8, 8.572, 4.652], [9.691, 8.117, 5.798], [2.872, 5.957, 3.583]], "Ta": [[2.233, 7.149, 2.165], [9.77, 3.645, 5.195], [8.644, 5.821, 10.443], [6.39, 0.035, 8.958]], "Zr": [[8.48, 7.751, 7.408], [9.183, 0.617, 7.117], [1.249, 5.857, 7.57], [1.895, 1.359, 6.501], [3.767, 2.246, 1.527], [9.754, 3.404, 8.577], [3.358, 7.147, 5.402], [6.588, 3.153, 0.125], [6.464, 10.22, 1.538], [9.516, 0.658, 0.073]]}}, "structure_relaxed_by_dft": {"cubic_cell_side_angstrom": 10.677, "positions_angstrom": {"Al": [[3.63, 9.738, 0.51], [5.746, 6.667, 0.931], [8.562, 9.86, 3.888], [8.643, 3.151, 2.276]], "Hf": [[0.723, 4.134, 0.848], [0.762, 8.78, 9.636], [6.284, 10.019, 5.878], [4.882, 2.333, 7.077], [5.723, 4.391, 3.759], [0.883, 8.981, 5.486], [3.493, 4.901, 9.717], [0.744, 1.198, 3.306], [9.913, 8.622, 1.816], [1.832, 1.702, 9.549], [4.138, 8.076, 8.712], [6.432, 7.667, 3.771], [5.915, 5.38, 6.881], [9.941, 6.557, 4.445], [2.342, 4.028, 4.444], [3.654, 10.215, 3.96]], "O": [[4.832, 4.149, 8.216], [10.637, 7.569, 8.193], [2.65, 8.595, 6.634], [5.86, 3.621, 5.767], [1.072, 6.93, 5.587], [8.909, 2.6, 6.565], [2.757, 9.177, 9.67], [0.263, 10.381, 6.791], [8.553, 4.969, 4.545], [3.242, 2.718, 5.83], [8.798, 1.459, 8.91], [9.564, 4.43, 1.528], [2.554, 6.661, 8.89], [7.762, 5.892, 7.108], [2.527, 3.22, 0.09], [7.084, 8.146, 5.822], [8.537, 10.223, 2.084], [10.346, 4.632, 6.893], [1.873, 0.08, 4.895], [1.131, 8.391, 0.963], [6.929, 5.363, 0.513], [4.856, 6.65, 10.039], [5.201, 9.715, 10.261], [9.496, 2.391, 3.621], [0.534, 2.035, 7.789], [8.249, 0.054, 5.394], [2.753, 5.239, 6.105], [9.697, 9.237, 10.569], [8.029, 7.164, 9.339], [5.588, 6.093, 2.616], [2.743, 1.136, 2.964], [6.432, 8.173, 1.626], [0.057, 2.595, 10.291], [4.642, 6.887, 7.165], [10.412, 9.905, 3.808], [5.356, 9.483, 7.757], [6.687, 9.841, 3.709], [5.581, 6.062, 4.987], [10.355, 5.14, 9.697], [8.278, 2.132, 0.908], [3.226, 1.391, 8.052], [4.436, 10.142, 2.12], [9.198, 6.954, 1.092], [6.497, 1.016, 7.132], [1.388, 3.216, 2.528], [3.632, 7.99, 1.303], [4.035, 3.512, 3.303], [0.398, 4.821, 4.37], [5.63, 1.584, 1.297], [0.825, 2.498, 5.098], [1.966, 4.193, 8.585], [7.959, 9.75, 7.908], [2.4, 8.515, 3.83], [0.227, 0.672, 1.53], [8.001, 4.0, 9.437], [0.357, 7.179, 2.941], [8.534, 7.95, 3.508], [0.603, 0.094, 9.503], [7.501, 10.549, 10.468], [2.077, 5.686, 0.876], [4.749, 3.971, 0.49], [6.988, 3.565, 2.558], [4.651, 0.521, 5.411], [2.994, 0.746, 0.279], [5.767, 1.827, 9.296], [4.805, 8.572, 4.663], [9.68, 8.097, 5.767], [2.873, 5.936, 3.58]], "Ta": [[2.235, 7.146, 2.168], [9.744, 3.623, 5.177], [8.627, 5.816, 10.439], [6.385, 0.04, 8.952]], "Zr": [[8.479, 7.741, 7.404], [9.187, 0.62, 7.121], [1.239, 5.85, 7.548], [1.882, 1.344, 6.492], [3.735, 2.269, 1.53], [9.732, 3.403, 8.56], [3.371, 7.116, 5.392], [6.567, 3.164, 0.14], [6.45, 10.23, 1.548], [9.496, 0.653, 0.077]]}}, "run_times": ["melt and quench on the learned potential PET-MAD-S 1.6 (with VASP's single points, to correct its pressure), 6 runs (97 to 102 atoms): 5,902 to 11,372 s each on 4 vCPUs (AMD EPYC).", "r²SCAN+rVV10 relaxation in VASP, 6 runs (97 to 102 atoms): 304 to 924 s each on 16 vCPUs (AMD EPYC, Intel Xeon).", "r²SCAN response to a field in VASP, 4 runs (97 to 102 atoms): 861 to 1,889 s each on 16 vCPUs (AMD EPYC, Intel Xeon).", "r²SCAN+rVV10 force constants in VASP, 4 runs (97 to 102 atoms): 627 to 899 s each on 16 vCPUs (AMD EPYC, Intel Xeon).", "r²SCAN+rVV10 elastic constants in VASP, 6 runs (97 to 102 atoms): 702 to 1,157 s each on 16 vCPUs (AMD EPYC, Intel Xeon).", "HSE06 levels in VASP, 4 runs (97 to 102 atoms): 186 to 366 s each on 16 vCPUs (AMD EPYC, Intel Xeon).", "r²SCAN optical spectrum in VASP, 4 runs (97 to 102 atoms): 479 to 692 s each on 16 vCPUs (AMD EPYC, Intel Xeon)."]}